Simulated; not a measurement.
{"formula": "Sc2Mn3Co", "space_group": "C2/m", "property": "magnetocrystalline anisotropy and orbital moments", "method": {"name": "r²SCAN with spin–orbit coupling, in the projected form, by second variation, summed by tetrahedra, without the spins' canting", "program": "dft", "known_error": "On 20 ferromagnetic metals in our tests, given their measured structures and orders, it had the measured easy direction for 16 and the anisotropy constant within a factor of two for 10, but another order can reverse its sign. r²SCAN has no unique form for spins that can tilt. On 60 random magnets with small cells, in the DFT code but with smearing, older PAW data and coarser k-meshes, the spin–orbit part in its multicollinear form, which we trust less, differed from the projected form's by a median of 21%, and had the other sign for 6."}, "notes": ["The anisotropy field is 2K/M, the magnetic hardness is √(K/μ₀M²), and the bound on the energy product is for a coercivity as large as that field.", "The remaining notes are on the crystal's structure and ground state.", "r²SCAN puts the magnetic metals Cr, Fe and Co too low in energy beside many of their compounds, so one that has been made can seem unstable, most of all where that element is among its competing phases.", "r²SCAN can give a metal moments that are too large, or that the real one lacks, and can choose the wrong order.", "r²SCAN's large moments on Mn made several metals' volumes over 5% too large in our tests."], "caution": "The crystal's structure or ground state is in some doubt; see the notes after the results.", "structure": {"cell": {"a": 8.534, "b": 5.225, "c": 5.095, "beta": 125.23}, "sites": [["Sc", "4i", 0.3732, 0, 0.6214], ["Mn", "2a", 0, 0, 0], ["Mn", "4e", 0.25, 0.25, 0], ["Co", "2c", 0, 0, 0.5]], "relaxed_in": "r²SCAN", "starting_structure": "a calculated one from the Alexandria database"}, "values": {"anisotropy_constant_MJ_per_m3": 0.78, "anisotropy_energy_meV_per_magnetic_atom": 0.11, "easy_axis": "b", "hard_axis": "[−0.02 0 1]", "direction_is_clear_of_the_k_point_error": true, "anisotropy_field_T": 6.7, "magnetic_hardness_parameter": 3.38, "bound_on_the_energy_product_kJ_per_m3": 17, "spin_magnetisation_T": 0.29, "orbital_moments_μB": {"spins along b": {"Sc": -0.003, "Mn2": 0.011, "Mn1": 0.012, "Co": 0.02}, "spins along [101]": {"Sc": -0.004, "Mn2": 0.01, "Mn1": 0.013, "Co": 0.022}}}, "ground_state": {"method": "r²SCAN", "program": "dft", "energy_above_hull_meV_per_atom": 26, "magnetic_order": "ferrimagnetic"}, "notes_on_the_results": {"notes": ["In the calculated order, spins are opposed in all of the Mn1–Mn2 pairs at 2.50 Å and in none of the Co–Mn2 pairs at 2.54 Å. An element's sites are numbered as they come in the structure. The real crystal's pattern can be another.", "Spin–orbit coupling is added to the collinear state by second variation. In r²SCAN the spin moments within atomic spheres are Sc −0.29, Mn2 3.09, Mn1 −3.32, Co 0.57 μB. The magnetic atoms are taken to be those of Mn2, Mn1 and Co.", "The easiest direction is b. Spins along [101] cost 0.112 meV per magnetic atom more, and along [−0.02 0 1], the hardest, 0.201. The barrier between the first two is K = 0.78 MJ/m³, to within about 0.01 from the k-points and how they are summed.", "In meV per magnetic atom, the energy along [101] less that along b is made of +0.061 from spin–orbit coupling in second variation with smearing, −0.002 from removing the smearing and +0.053 from the dipolar fields between the atoms (without a sample's shape). Half the change in each element's spin–orbit energy is Sc −0.002, Mn +0.059, Co +0.004. That splits what two elements cause together equally between them, and would add up to the first part if second order were exact.", "Orbital moments are means over a site's atoms, projected on orthogonalised (Löwdin) atomic orbitals, in second variation, and positive where parallel to the atom's spin.", "The dipolar part is summed over the spin density of the run without spin–orbit coupling. It leaves out each atom's field on itself, taking an atom to be all the points that lie nearest to it.", "In its projected form, r²SCAN sees the spin density only along the direction that is being tested, so a tilt of the spins away from that direction has no exchange field. Symmetry lets the spins cant when they lie along some of these directions. The projected form leaves out the energy of that canting, which can exceed the whole anisotropy, and reverse its sign.", "The finest k-mesh has 3,456 points. The directions' energies are summed on it by tetrahedra, which have no smearing but converge more slowly with the k-mesh. The density, the spin and orbital moments and the elements' shares have a Gaussian smearing of 0.1 eV. The PAW data and the cutoff, of 561 eV, are the defaults of the DFT code.", "The anisotropy is for 0 K, and includes the dipolar energy. We haven't tested the orbital moments against measurements. The anisotropy belongs to the distorted crystal, and can be quite different in space group R-3m, with which the relaxation began.", "The remaining notes are on the crystal's structure and ground state.", "The crystal's relaxation began in space group R-3m with 6 atoms in the primitive cell, and didn't keep that symmetry.", "A non-collinear magnetic order, of which none was calculated, is likely to be lower."]}, "run_times": {"this_property": ["r²SCAN single point (6 atoms, 432 k-points, spin-polarised): 82 s on 4 vCPUs (Intel Xeon).", "NumPy and SciPy, dipolar sum over the spin density: 9 s on 4 vCPUs (Intel Xeon).", "r²SCAN single point with force-theorem magnetic anisotropy, continued from the converged state (6 atoms, 432 k-points, 3,456-point k-mesh for the non-self-consistent bands, spin-polarised): 12 min on 4 vCPUs (Intel Xeon).", "Together these used 55 vCPU-minutes."]}}